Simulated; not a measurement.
{"formula": "Dy2O3", "space_group": "Ia-3", "property": "point defect", "of": {"defect": "Sb on Dy's site", "site": ["Dy", "8a", 0, 0, 0]}, "method": {"name": "r²SCAN supercell at one k-point, searched from several starting structures in PBEsol, relaxed in VASP, given its energies by single points in our DFT code, corrected for its size, and set against HSE06's band edges, with VASP's changes of energy in a larger supercell of 160 atoms", "program": "VASP 6.6.1 for the supercells' structures, with our DFT code for their energies, our DFT code for the band edges and the permittivity, and pydefect 0.10.1 for the correction", "known_error": "This sort of defect wasn't checked systematically, but donors' levels deeper than 0.1 eV were 0.4 eV from measured ones on average, and anion vacancies' 0.6 eV; formation energies were 0.5 eV off for Schottky and Frenkel pairs, nearly all in halides, and a like calculation of neutral oxygen vacancies was 0.8 eV off; those tests had no larger supercell. All those tests but the oxygen vacancies' had VASP's energies for the supercells, and not our DFT code's. The cells weren't relaxed again in our DFT code, which would usually change the energies only slightly. A capture's relaxation and emission peak are more sensitive to that."}, "notes": ["Aligned by the mean electrostatic potential, HSE06's valence-band top lies 0.71 eV below r²SCAN's, and its conduction-band bottom 0.25 eV above r²SCAN's, whose gap is 4.52 eV with the supercell's settings. The 4f electrons of Dy are held in the core, so any band edge, level or trapping that they would bring is left out. Unless it is said below, a deep level stays put while those edges move, so its depth changes by that edge's shift.", "Only the nearest neighbours are listed, so longer bonds may be left out. An element's sites are numbered in the order in which the structure lists them. HSE06 often makes so wide a gap too narrow, by a few tenths of an eV or, in the widest, by over 2 eV, so levels may lie further from one edge or both than is given, and one just inside the true gap may be missed. The edges' error also passes into the formation energies of charged states, and of those with a shallow or localised carrier.", "The remaining notes are on the crystal's structure and ground state.", "Dy is calculated as trivalent, with its 4f electrons held in the core, so their moment and levels are left out. Its PAW file is pslibrary's, regenerated with an added f projector that was set by agreement with VASP.", "The gap in r²SCAN is usually too narrow, but the 4f levels that are left out, above all Pr's and Tb's, can really lie inside a wide gap, and make the real one narrower still."], "caution": "The crystal's structure or ground state is in some doubt; see the notes after the results.", "structure": {"cell": {"a": 10.598}, "sites": [["Dy", "8a", 0, 0, 0], ["Dy", "24d", 0.2825, 0, 0.25], ["O", "48e", 0.0986, 0.141, 0.6295]], "relaxed_in": "r²SCAN", "starting_structure": "a calculated one from the Materials Project"}, "values": {"host_band_gap_eV": 5.48, "stable_charges": [2, 0, -2], "transition_levels": [{"charges": "+2/0", "above_valence_band_eV": 3.12, "below_conduction_band_eV": 2.36}, {"charges": "0/-2", "above_valence_band_eV": 4.53, "below_conduction_band_eV": 0.95}], "formation_energy_with_fermi_level_at_valence_band_top_eV": {"+2": -4.74, "+1": -1.22, "0": 1.51, "-1": 6.21, "-2": 10.57}, "formation_energy_with_fermi_level_in_mid_gap_eV": 0.74, "growth_for_these_energies": {"favours_the_defect": "most", "chemical_potentials_from_elements_at_0_K_eV": {"Sb": 0.0, "Dy": -5.76}, "in_equilibrium_with": ["elemental Sb", "solid Dy₃SbO₇ (structure by analogy)"]}, "capture_of_a_carrier": {"charge_before": 1, "captures": "electron", "zero_phonon_line_eV": 2.76, "relaxation_energy_eV": null, "mean_phonon_energy_meV": null, "huang_rhys_factor": null, "classical_barrier_to_nonradiative_capture_eV": null, "emission_peak_if_radiative_eV": null, "emission_width_at_300_K_eV": null}}, "ground_state": {"method": "r²SCAN", "program": "our DFT code", "energy_above_hull_meV_per_atom": 0, "magnetic_order_without_4f_moments": "none"}, "notes_on_the_results": {"notes": ["Charges from +2 to −2 were calculated, in a supercell of 80 atoms whose images lie 10.6 Å apart. There, at one mean-value k-point, away from Γ, VASP relaxed 31 defect structures with PBEsol, and then, with r²SCAN, the best at each charge that the defect held. A relaxation stops, often at its first step in the second functional, once it is predicted to gain under 4 meV more in the first or 8 meV in the second, and that gain is counted. One that runs out of steps may have up to 50 meV left. The size correction (after Kumagai and Oba) uses a static permittivity of 12.8. Each of two sites of Dy had its own search through the charges. The numbers here are for the site Dy1, on which the defect costs least in r²SCAN, to within 0.05 eV, at a charge of 0.", "The formation energies and levels are from single points in our DFT code with r²SCAN, at the same k-point, on the structures that VASP relaxed: the perfect cell's and the defect's at charges of +2, +1, 0, −1 and −2. The elements' energies are our DFT code's too, as the chemical potentials are. The structures, the spins, the orbitals that decide which states count, the changes in the larger supercell and the relaxation that follows a capture are VASP's. So are r²SCAN's own gap and band edges above. Any other structure's energy is VASP's, plus the two codes' difference at the nearest of those charges. Our DFT code holds the 4f electrons of Dy in the core too, with an f projector that was set by agreement with VASP.", "With r²SCAN, VASP also relaxed the states that are stable or nearly so in a larger supercell, of 160 atoms whose images lie 15.0 Å apart, and corrected them likewise. That changed their energies by −0.02 eV at +2, 0.00 eV at +1, 0.00 eV at 0, −0.03 eV at −1 and −0.09 eV at −2. The results include those changes, while the structures, the relaxation that follows a capture and any other state's energy are the first cell's. Counting from the valence-band top, the first cell alone gave (+2/0) at 3.12 eV; (0/−2) at 4.58 eV.", "The level (+2/0) takes more than one electron at once (negative U), and there the charge +1 lies 0.40 eV higher. The level (0/−2) takes more than one electron at once (negative U), and there the charge −1 lies 0.17 eV higher.", "At a charge of +2, it has 6 O at 2.03 Å, where Dy had 6 O at 2.28 Å. At a charge of 0, it has 6 O at 2.26 to 2.38 Å, where Dy had 6 O at 2.28 Å. At a charge of −2, it has 3 O at 2.26 Å, where Dy had 6 O at 2.28 Å (of which 3 O are now 3.08 Å away), and lies 0.8 Å off the site.", "At a charge of +1 the defect can capture an electron from the conduction-band bottom, which frees 2.76 eV. The energy that the atoms then give to phonons is too sensitive to the small forces that were left on the initial structure, so it isn't given, and nor is what follows from it. Any error in HSE06's gap passes into these energies. This capture is at the level (+1/0), 2.72 eV above the valence-band top and 2.76 eV below the conduction-band bottom. That isn't among the levels above, since the state at a charge of +1 misses being stable by 0.40 eV where it comes nearest. In that state, with one unpaired electron, it has 6 O at 2.18 Å, where Dy had 6 O at 2.28 Å.", "The levels on the other site are only for information, and are from r²SCAN's energies in the first supercell, counted from HSE06's valence-band top. On Dy2 it costs 0.21 eV more in mid-gap, and has (+2/0) at 3.08 eV.", "O₂ is taken as no richer than at 1000 K and 1 bar, and all else is at 0 K. With the Fermi level less than 2.37 eV above the valence-band top, or less than 0.20 eV below the conduction-band bottom, its energy is below zero, so it would form until it had pushed the Fermi level back.", "The remaining notes are on the crystal's structure and ground state.", "Only estimates put some other structures of this formula higher, so one may still be lower. They rest partly on a stored DFT result in VASP's r²SCAN+rVV10, shifted by a fit to the scale of our DFT code's r²SCAN, and partly on a structure that a learned potential relaxed, and DFT didn't."]}, "run_times": {"this_property": ["Our DFT code, r²SCAN single point (40 atoms, 3×3×3 k-mesh): 10 s on 4 vCPUs (AMD EPYC).", "Our DFT code, r²SCAN single point, 6 runs (80 atoms, 1 k-point): from 20 s to 48 s (spin-polarised, charged cell) on 16 vCPUs (Intel Xeon), summing to 3.1 min.", "Our DFT code, HSE06 single point with band energies (40 atoms, 2×2×2 k-mesh, bands at 2 k-points): 2.6 min on 16 vCPUs (AMD EPYC).", "Our DFT code, r²SCAN single point with band energies (40 atoms, 32 k-points, bands at 4 k-points): 18 s on 4 vCPUs (AMD EPYC).", "Our DFT code, r²SCAN DFPT Γ-point phonons, permittivity and Born charges with their ground state (40 atoms, 3×3×3 k-mesh): 9.3 min on 16 vCPUs (AMD EPYC).", "pydefect, finite-size charge corrections, 30 runs: 2 to 3 s each on 4 vCPUs (AMD EPYC), summing to 63 s.", "Its runs, timed or not, include those on the perfect crystal, and any on an element, but not those behind its hull of competing phases."]}}